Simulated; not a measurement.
{"formula": "SrSbS2I", "space_group": "P2_1/m", "property": "relaxed structure and formation energy", "method": {"name": "r²SCAN+rVV10", "program": "dft"}, "notes": ["A learned potential took the relaxation's first steps, and DFT finished it. No distortion of lower symmetry was looked for, except any that an order of spins or orbitals brings, so the crystal may be unstable against one.", "The values with spin–orbit coupling rest on a further run, with no atom moved. All the others leave it out.", "The hull is built from a list of measured and predicted phases of these elements, in the same method. Most of those were relaxed by a learned potential and then loosely by DFT, which in a few left the potential's cell as it was.", "A label such as S1 counts that element's sites, in the structure's order.", "Our list of phases has no other structure of this formula, so none was compared.", "The gap in r²SCAN+rVV10 is typically 20 to 30% too narrow, by our tests."], "values": {"formation_energy_eV_per_atom": -1.229, "energy_above_hull_meV_per_atom": 31, "cohesive_energy_eV_per_atom": 3.7, "band_gap_eV": 2.01, "gap_is_direct": false, "least_direct_gap_eV": 2.34, "density_g_per_cm3": 4.0, "volume_Å3_per_atom": 33.23, "magnetic_order": "none", "formation_energy_with_spin_orbit_eV_per_atom": -1.219, "band_gap_with_spin_orbit_eV": 1.96, "least_direct_gap_with_spin_orbit_eV": 2.27, "dimensions_of_bonding": 3, "is_polar": false, "nearest_neighbours_Å": {"Sb–S": 2.42, "Sr–S": 2.92, "Sr–I": 3.25}, "neighbours": {"Sr": "4 S (2 at 2.92, 1 at 2.98 and 1 at 3.26 Å) and 3 I (1 at 3.25 and 2 at 3.60 Å)", "Sb": "4 S (1 at 2.42, 1 at 2.48 and 2 at 2.73 Å) [SbS₄, all to one side, with angles of 77, 85, 102 and 150°]", "S1": "3 Sb (1 at 2.48 and 2 at 2.73 Å) and 1 Sr at 3.26 Å", "S2": "1 Sb at 2.42 Å and 3 Sr (2 at 2.92 and 1 at 2.98 Å)", "I": "3 Sr (1 at 3.25 and 2 at 3.60 Å)"}, "lowest_mixture_of_other_formulas": [{"formula": "SrSb2S4", "space_group": "P2_1/c", "share_of_atoms": 0.7, "formation_energy_eV_per_atom": -0.966, "structure_is_by_analogy": true}, {"formula": "SrI2", "space_group": "Pnma", "share_of_atoms": 0.3, "formation_energy_eV_per_atom": -1.944, "structure_is_from": "the Materials Project"}], "energy_above_that_mixture_meV_per_atom": 31}, "structure": {"cell": {"a": 7.368, "b": 5.273, "c": 8.906, "beta": 106.15}, "sites": [["Sr", "2e", 0.2009, 0.25, 0.4341], ["Sb", "2e", 0.1647, 0.25, 0.9224], ["S", "2e", 0.9313, 0.25, 0.0759], ["S", "2e", 0.9644, 0.25, 0.6566], ["I", "2e", 0.5723, 0.25, 0.3051]], "relaxed_in": "r²SCAN+rVV10", "before_relaxation": {"source": "a calculated one from the Alexandria database", "space_group": "P2_1/m", "cell": {"a": 7.7, "b": 5.313, "c": 8.98, "beta": 106.6}, "sites": [["Sr", "2e", 0.2026, 0.25, 0.4354], ["Sb", "2e", 0.1571, 0.25, 0.9215], ["S", "2e", 0.9361, 0.25, 0.0783], ["S", "2e", 0.9675, 0.25, 0.6523], ["I", "2e", 0.5653, 0.25, 0.3095]]}}, "notes_on_the_results": {"notes": ["Through its 4 S and 3 I, Sr shares edges with 6 Sr and 2 Sb, and corners with 2 Sb. Through its 4 S, Sb shares edges with 2 Sr and 2 Sb, and corners with 2 Sr and 2 Sb (Sb–S–Sb 150°).", "The formation energy is relative to fcc Sr (ferromagnetic in r²SCAN+rVV10, unlike the real metal; the moments lower that metal by about 8 meV per Sr atom), rhombohedral Sb, orthorhombic S₈ and solid I₂.", "No moments survive from a start with parallel spins.", "The band gap is indirect, from the zone-boundary point k = (0.5, 0, 0) to a point near k = (0.49, 0.38, −0.47). The least direct gap lies at a point near k = (0.03, 0.38, 0.47). Here k is in the reciprocal axes of the conventional cell."], "on_the_method": {"known_error": "On compounds with a large volume per atom in our tests, it missed measured formation enthalpies by 0.06 eV per atom and volumes by 1.7% on average. Its competing phases and elements may have used any of our builds. Put on one zero, their energies agreed within 0.13 meV per atom in nine of ten, but about one magnetic run in fifty ended in another state."}}, "run_times": {"relaxation_and_ground_state": ["The learned potential PET-MAD, first guess at the structure, which DFT may not use (10 atoms): 13 s on 4 vCPUs (AMD EPYC).", "r²SCAN+rVV10 single point, 2 runs (10 atoms): 8 s (24 k-points) and 18 s (32 k-points, spin-polarised) on 4 vCPUs (Intel Xeon).", "r²SCAN+rVV10 single point (10 atoms, 120 k-points): 4 s on 16 vCPUs (AMD EPYC).", "r²SCAN+rVV10 relaxation (10 atoms, 32 k-points, 7 steps): 7 s on 16 vCPUs (AMD EPYC).", "r²SCAN+rVV10 single point with band energies, 2 runs (10 atoms, 36 k-points): 6 s (bands at 77 k-points) and 9 s (bands at 46 k-points) on 16 vCPUs.", "r²SCAN+rVV10 single point with band energies (10 atoms, 36 k-points, bands at 15 k-points): 21 s on 4 vCPUs (Intel Xeon).", "r²SCAN+rVV10+SOC single point with band energies (10 atoms, 24 k-points, bands at 14 k-points): 7 s on 16 vCPUs (AMD EPYC).", "Together these used 13 vCPU-minutes."]}}